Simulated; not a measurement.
{"formula": "CsCdAuS2", "space_group": "Cmme", "property": "relaxed structure and ground state", "method": {"name": "PBE+D3", "program": "dft", "in_general": "The crystal is relaxed with density functional theory in a plane-wave PAW code, using PBE+D3, with spin. That is PBE, a GGA functional, with the D3(BJ) correction for dispersion forces. DFT starts from a learned potential's guess (PET-MAD or PET-OMat) where that lies near the starting structure, and from the starting structure too where the guess goes far. A few collinear magnetic orders are tried wherever a moment survives, and the relaxation keeps the starting symmetry unless such an order lowers it. All this is at 0 K, for perfectly ordered crystals, without zero-point energy, spin–orbit coupling or a Hubbard U."}, "structure": {"cell": {"a": 6.57, "b": 13.902, "c": 6.097}, "sites": [["Cs", "4g", 0, 0.25, 0.2693], ["Cd", "4a", 0.25, 0, 0], ["Au", "4d", 0, 0, 0.5], ["S", "8m", 0, 0.1104, 0.7872]], "relaxed_in": "PBE+D3", "starting_structure": "a measured one from the Crystallography Open Database", "before_relaxation": {"space_group": "Cmme", "cell": {"a": 6.583, "b": 14.055, "c": 6.037}, "sites": [["Cs", "4g", 0, 0.25, 0.2719], ["Cd", "4a", 0.25, 0, 0], ["Au", "4d", 0, 0, 0.5], ["S", "8m", 0, 0.1087, 0.7881]]}}, "values": {"volume_Å3_per_atom": 27.84, "density_g_per_cm3": 6.04, "formation_energy_eV_per_atom": -0.735, "band_gap_eV": 2.15, "least_direct_gap_eV": 2.36, "magnetic_order": "none"}, "measured": ["Measured at an unlisted temperature: a = 6.583 Å, b = 14.055 Å and c = 6.037 Å (Chemistry - A European Journal, 1998; COD 1510375). The relaxed volume is 0.3% smaller. In the measured cell, the relaxed fractional coordinates put every atom within 0.03 Å of its measured place."], "notes_on_the_results": {"notes": ["Relaxed CsCdAuS₂: space group Cmme, 10 atoms in the primitive cell, 27.84 Å³ per atom, 6.04 g/cm³", "Neighbours: Cs has 8 S (2 at 3.52, 2 at 3.71 and 4 at 3.83 Å) and 2 Au at 3.75 Å [CsS₈ cube]. Cd has 4 S at 2.60 Å [CdS₄ tetrahedron, angles 102 to 120°]. Au has 2 S at 2.33 Å (180° apart). S has 1 Au at 2.33 Å, 2 Cd at 2.60 Å and 4 Cs (1 at 3.52, 1 at 3.71 and 2 at 3.83 Å). The shortest Cd–Cd distance is 3.28 Å, Au–Au 3.28 Å and Cd–Au 3.46 Å.", "Formation energy: −0.735 eV per atom, from bcc Cs (space group Im-3m), hcp Cd (space group P6_3/mmc), fcc Au (space group Fm-3m) and orthorhombic S₈ (space group Fddd).", "Magnetism: no moments survive from a start with parallel spins.", "Band gap (PBE+D3): 2.15 eV, indirect, from the zone-boundary point k = (0, 0, 0.5) to a point near k = (0, 0, 0.07). The least direct gap is 2.36 eV, at a point near k = (0, 0, 0.13). Here k is in the reciprocal axes of the conventional cell."]}, "run_times": {"this_calculation": ["PBE+D3 single point, 2 runs (10 atoms): 19 s (144 k-points) and 29 s (36 k-points, spin-polarised) on 4 vCPUs.", "PBE+D3 relaxation (10 atoms, 36 k-points, 5 steps): 17 s on 4 vCPUs (Intel Xeon).", "PBE+D3 single point with band energies, 3 runs (10 atoms, 36 k-points): from 14 s (bands at 29 k-points) to 51 s (bands at 64 k-points) on 4 vCPUs (Intel Xeon), summing to 90 s.", "s-dftd3, D3 dispersion energies at several volumes (10 atoms): 1 s on 4 vCPUs (Intel Xeon).", "Together these used 10 vCPU-minutes."]}}